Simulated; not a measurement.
{"property": "migration barrier of a dopant or an impurity", "host": "Ir", "host_structure": "fcc", "guest": "Re", "defect": "Re on a site of Ir, paired with a vacancy of Ir", "definition": "The highest point of the lowest path that was found on which the guest can travel without end in at least one direction, counted from the defect's lowest form (a form is a relaxed local minimum). As for diffusion in equilibrium, the path needn't pass through that form, though a guest that starts there has to get out of it first. Only paths on which the vacancy stays within 3.9 Å of the guest's site count, so the path has any way that the vacancy needs round the guest as well as their exchange. It leaves out the energy to form the vacancy.", "method": "Plane-wave PAW DFT in our DFT code, on the host's r²SCAN lattice, with the supercell fixed and all atoms free. Forms were relaxed from many starts and joined by climbing-image elastic bands, in r²SCAN at 420 eV, in 108 sites with 2×2×2 k-points. In all it took 7 relaxations and 7 bands in r²SCAN. r²SCAN's barrier is from single points on the deciding structures, at 520 eV with 4×4×4 k-points. It has no spin polarisation. There is no zero-point, thermal, spin–orbit or added dispersion term.", "known_errors": "r²SCAN missed 10 measured activation energies of solutes in Cu and Al by 0.23 eV on average (at worst 0.56 too low). No other host was checked. The search can miss a lower form or path. A second one, with other random starts and twice the effort, moved 3 of 97 barriers by over 0.1 eV. VASP, on the same structures, came within 0.02 eV of 18 r²SCAN barriers of closed-shell defects in hosts with a gap, on average, and 0.11 at worst.", "migration_barrier_eV": {"r2SCAN": 3.5}, "r2SCAN_barrier_is_for_travel": "in all three dimensions", "highest_hop_in_which_the_guest_moves": {"top_over_the_lowest_form_eV": {"r2SCAN": 3.5}, "top_over_its_own_lower_end_in_r2SCAN_as_relaxed_eV": 3.37}, "diffusion_by_thermal_vacancies": {"about": "The activation energy is the formation energy, less the binding (positive if they attract), plus the migration barrier, all in r²SCAN.", "r2SCAN_vacancy_formation_eV": 1.58, "r2SCAN_binding_of_the_lowest_pair_eV": -0.05, "r2SCAN_activation_energy_eV": 5.13}, "directions": {"about": "These are r²SCAN's as relaxed, and those by extent count from form A. Directions and planes are in the conventional cell, and stand for their equivalents, which together may span more dimensions than one path does. All but the lowest had a lighter search, and so are upper bounds.", "r2SCAN_barriers_by_extent_of_travel_eV": {"in all three dimensions": 3.48}}, "path": {"about": "Structures and energies here are r²SCAN's as relaxed, before the final single points, and energies count from form A. A letter stands for all of a form's copies by symmetry, and a hop may be taken either way. Up to five of the lowest forms are listed, with those on the path. Other atoms than those named may lie well off their sites.", "forms": {"A": {"r2SCAN_energy_eV": 0.0, "is": "Re on a site of Ir, with a site of Ir empty 3.8 Å from its own. Nearest to the guest are 12 Ir at 2.68 to 2.73 Å."}, "B": {"r2SCAN_energy_eV": 0.11, "is": "Re on a site of Ir, with a site of Ir empty 2.7 Å from its own. Nearest to the guest are 11 Ir at 2.67 to 2.71 Å."}}, "hops": [{"hop": 1, "between": ["B", "A"], "largest_moves": "Ir by 2.7 Å", "r2SCAN_energies_along_it_eV": [0.11, 0.65, 2.34, 2.93, 2.52, 1.41, 0.53, 0.0]}, {"hop": 2, "between": ["B", "B"], "largest_moves": "Re by 2.7 Å", "r2SCAN_energies_along_it_eV": [0.11, 0.66, 1.53, 2.92, 3.48, 2.27, 0.66, 0.11], "is_the_highest": true}], "a_sequence_of_hops_that_repeats": [1, 2, 1], "at_the_highest_saddle": "Nearest to the guest are 4 Ir at 2.46 Å and 4 Ir at 2.94 Å."}, "r2SCAN_as_relaxed_by_sites_in_the_supercell_eV": {"108": 3.48}, "structures": {"about": "The cells are the host's r²SCAN ones. The atoms are those within 4.5 Å of the guest, in Å from it, as r²SCAN relaxed them. The saddle needn't lie beside the lowest form.", "space_group": "Fm-3m (225)", "conventional_cell_ang": [[3.844, 0.0, 0.0], [0.0, 3.844, 0.0], [0.0, 0.0, 3.844]], "supercell_ang": [[0.0, 0.0, 11.533], [11.533, 0.0, 0.0], [0.0, 11.533, 0.0]], "lowest_form": ["Re 0.00 0.00 0.00", "Ir -1.90 1.89 0.00", "Ir -1.90 0.00 -1.89", "Ir -1.90 -1.89 0.00", "Ir -1.90 0.00 1.89", "Ir 0.03 -1.91 -1.91", "Ir 0.03 1.91 -1.91", "Ir 0.03 -1.91 1.91", "Ir 0.03 1.91 1.91", "Ir 1.94 0.00 -1.91", "Ir 1.94 -1.91 0.00", "Ir 1.94 1.91 0.00", "Ir 1.94 0.00 1.91", "Ir 0.03 0.00 -3.84", "Ir 0.03 3.84 0.00", "Ir 0.03 -3.84 0.00", "Ir 0.03 0.00 3.84", "Ir 3.90 0.00 0.00"], "highest_saddle": ["Re 0.00 0.00 0.00", "Ir 0.98 -0.98 -2.03", "Ir 0.98 -0.98 2.03", "Ir -0.98 0.98 -2.03", "Ir -0.98 0.98 2.03", "Ir 0.90 -2.80 0.00", "Ir 2.80 -0.90 0.00", "Ir -2.80 0.91 0.00", "Ir -0.91 2.80 0.00", "Ir -0.98 -2.87 -1.92", "Ir 2.87 0.98 -1.92", "Ir -0.98 -2.87 1.92", "Ir 2.87 0.98 1.92", "Ir -2.88 -0.98 -1.92", "Ir 0.98 2.88 -1.91", "Ir -2.88 -0.98 1.92", "Ir 0.98 2.88 1.92", "Ir -2.87 -2.87 0.00", "Ir 2.87 2.87 0.00", "Ir -0.98 -0.97 -3.85", "Ir 0.97 0.98 -3.85", "Ir -0.98 -0.97 3.85", "Ir 0.97 0.98 3.85"]}, "warnings_in_any_run_including_those_set_aside": {"cutoff_below_recommended": "The cutoff of 420 eV is below the recommended 500 eV."}, "run_times": ["a stretch of the search, which is many r²SCAN relaxations and elastic bands, in our DFT code, 2 runs (107 atoms): 753 to 6,114 s each on 16 vCPUs (AMD EPYC).", "r²SCAN single point, at the higher cutoff and on the finer mesh, in our DFT code, 3 runs (107 atoms): 325 to 673 s each on 16 vCPUs (AMD EPYC).", "r²SCAN relaxation and single point of a cell without the pair, in our DFT code, 3 runs (107 to 108 atoms): 458 to 623 s each on 16 vCPUs (AMD EPYC)."]}